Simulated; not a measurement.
{"series": "SiF2CH3* → CH3* + SiF2*, on the clean faces of conductors", "what_changes": "the face", "about": "These values are gathered from the members' own records, and the series may have further members that aren't given here. A pair of members is compared in the methods that have both. The methods disagree on it if two put it in opposite orders, each by more than any stated margin, and it's otherwise too close to tell if one is within that margin. Signs are counted likewise. A percentage is null where the mean size is within the margin. Agreement between methods doesn't show that they're right.", "quantities": [{"quantity": "the reaction's energy, in eV", "methods_and_checks": ["Plane-wave PAW DFT. rev-vdW-DF2 made the structures and vibrations, from starts that learned potentials proposed, and r²SCAN+rVV10, optB88-vdW and RPBE are single points on those structures. optB88-vdW is close kin to rev-vdW-DF2, so their agreement shows little, and RPBE has no dispersion, so it binds large fragments too weakly. A star marks what is adsorbed. Each fragment is alone in its cell on a clean face, where a film that grows is crowded and rough. Energies are electronic, with no zero-point energy unless they say so. Against 9 binding energies of H, O and small molecules on Ru, Rh and Ir, derived from measurements, the mean absolute error was 0.33 eV (29% of the mean size) in rev-vdW-DF2, 0.49 (43%) in r²SCAN+rVV10, 0.33 (29%) in optB88-vdW and 0.29 (25%) in RPBE. In rev-vdW-DF2, all of them were too strong. RPBE's error is mostly that of NH₃ and two alkanes, which it binds too weakly or not at all. In rev-vdW-DF2, 7 differences between them of over 0.2 eV (0.61 on average) were 25% off, and 100% had the right sign. So rev-vdW-DF2 missed our pass mark (0.2 eV and 25%, with differences under 50% off and 85% right in sign). Trends between faces are barely tested. No measured case had a halogen, a precursor or a large ligand, or was on Mo or a compound."], "members": [{"member": "C49-TiSi₂(021)", "rev-vdW-DF2": -0.18, "r²SCAN+rVV10": -0.26, "optB88-vdW": -0.06, "RPBE": -0.04}, {"member": "C54-TiSi₂(111)", "rev-vdW-DF2": 0.32, "r²SCAN+rVV10": 0.33, "optB88-vdW": 0.41, "RPBE": 0.39}, {"member": "C54-TiSi₂(131)", "rev-vdW-DF2": 0.23, "r²SCAN+rVV10": 0.21, "optB88-vdW": 0.25, "RPBE": 0.28}, {"member": "CoSi(100)", "rev-vdW-DF2": 0.29, "r²SCAN+rVV10": 0.25, "optB88-vdW": 0.39, "RPBE": 0.42}, {"member": "CoSi₂(110)", "rev-vdW-DF2": 0.27, "r²SCAN+rVV10": 0.24, "optB88-vdW": 0.29, "RPBE": 0.36}, {"member": "CoSi₂(111)", "rev-vdW-DF2": 0.21, "r²SCAN+rVV10": 0.07, "optB88-vdW": 0.25, "RPBE": 0.23}, {"member": "CsCl-type RuSi(110)", "rev-vdW-DF2": 0.53, "r²SCAN+rVV10": 0.65, "optB88-vdW": 0.62, "RPBE": 0.68}, {"member": "HfSi(210)", "rev-vdW-DF2": 0.74, "r²SCAN+rVV10": 0.81, "optB88-vdW": 0.84, "RPBE": 0.92}, {"member": "Ir(111)", "rev-vdW-DF2": -0.3, "r²SCAN+rVV10": -0.36, "optB88-vdW": -0.21, "RPBE": -0.14}, {"member": "IrSi(011)", "rev-vdW-DF2": -0.55, "r²SCAN+rVV10": -0.62, "optB88-vdW": -0.51, "RPBE": -0.61}, {"member": "MnP-type RhSi(011)", "rev-vdW-DF2": -0.45, "r²SCAN+rVV10": -0.45, "optB88-vdW": -0.45, "RPBE": -0.52}, {"member": "Mo(110)", "rev-vdW-DF2": -0.14, "r²SCAN+rVV10": -0.14, "optB88-vdW": -0.02, "RPBE": 0.05}, {"member": "Mo₃Si(110)", "rev-vdW-DF2": 0.15, "r²SCAN+rVV10": 0.17, "optB88-vdW": 0.21, "RPBE": 0.15}, {"member": "Mo₅Si₃(110)", "rev-vdW-DF2": -0.04, "r²SCAN+rVV10": 0.02, "optB88-vdW": 0.03, "RPBE": 0.03}, {"member": "NbSi₂(10-12)", "rev-vdW-DF2": -0.03, "r²SCAN+rVV10": 0.01, "optB88-vdW": 0.09, "RPBE": 0.14}, {"member": "NiSi(010)", "rev-vdW-DF2": -0.37, "r²SCAN+rVV10": -0.52, "optB88-vdW": -0.31, "RPBE": -0.24}, {"member": "NiSi(111)", "rev-vdW-DF2": -0.38, "r²SCAN+rVV10": -0.47, "optB88-vdW": -0.33, "RPBE": -0.32}, {"member": "NiSi₂(111)", "rev-vdW-DF2": 0.24, "r²SCAN+rVV10": 0.26, "optB88-vdW": 0.26, "RPBE": 0.29}, {"member": "Pt(111)", "rev-vdW-DF2": -0.4, "r²SCAN+rVV10": -0.51, "optB88-vdW": -0.32, "RPBE": -0.24}, {"member": "PtSi(011)", "rev-vdW-DF2": -0.27, "r²SCAN+rVV10": -0.28, "optB88-vdW": -0.22, "RPBE": -0.13}, {"member": "Ru(0001)", "rev-vdW-DF2": -0.36, "r²SCAN+rVV10": -0.35, "optB88-vdW": -0.19, "RPBE": -0.14}, {"member": "TaSi₂(10-12)", "rev-vdW-DF2": 0.11, "r²SCAN+rVV10": 0.12, "optB88-vdW": 0.24, "RPBE": 0.32}, {"member": "Ti₅Si₃(0001)", "note": "SiF2CH3* has no spin in r²SCAN+rVV10, which would make the slab a stronger magnet. Its energy includes rev-vdW-DF2's change with spin less the clean slab's, of -0.01 eV. SiF2CH3* had the program's warning on its electronic state: unconfirmed state. CH3* has no spin in r²SCAN+rVV10, which would make the slab a stronger magnet. Its energy includes rev-vdW-DF2's change with spin less the clean slab's, of -0.03 eV. CH3* had the program's warning on its electronic state: unconfirmed state. SiF2* has no spin in r²SCAN+rVV10, which would make the slab a stronger magnet. Its energy includes rev-vdW-DF2's change with spin less the clean slab's, of -0.01 eV. SiF2* had the program's warning on its electronic state: unconfirmed state.", "rev-vdW-DF2": -0.39, "r²SCAN+rVV10": -0.29, "optB88-vdW": -0.33, "RPBE": -0.02}, {"member": "W(110)", "rev-vdW-DF2": -0.24, "r²SCAN+rVV10": -0.33, "optB88-vdW": -0.07, "RPBE": -0.06}, {"member": "ZrSi₂(021)", "rev-vdW-DF2": -0.19, "r²SCAN+rVV10": -0.26, "optB88-vdW": -0.09, "RPBE": -0.16}, {"member": "hexagonal MoSi₂(10-11)", "rev-vdW-DF2": -0.38, "r²SCAN+rVV10": -0.44, "optB88-vdW": -0.32, "RPBE": -0.17}, {"member": "tetragonal MoSi₂(110)", "rev-vdW-DF2": 0.46, "r²SCAN+rVV10": 0.56, "optB88-vdW": 0.55, "RPBE": 0.68}, {"member": "tetragonal MoSi₂(112)", "rev-vdW-DF2": -0.07, "r²SCAN+rVV10": -0.14, "optB88-vdW": -0.01, "RPBE": 0.13}, {"member": "tetragonal WSi₂(112)", "rev-vdW-DF2": -0.16, "r²SCAN+rVV10": -0.27, "optB88-vdW": -0.09, "RPBE": 0.05}, {"member": "δ-Ni₂Si(100)", "rev-vdW-DF2": 0.29, "r²SCAN+rVV10": 0.3, "optB88-vdW": 0.34, "RPBE": 0.42}], "agreement": {"margin": 0.05, "all methods but RPBE": {"on_each_member's_sign": {"agree": 26, "disagree": 0, "too_close_to_tell": 4}, "on_each_pair's_order": {"agree": 361, "disagree": 5, "too_close_to_tell": 69}}, "all methods": {"on_each_member's_sign": {"agree": 23, "disagree": 1, "too_close_to_tell": 6}, "on_each_pair's_order": {"agree": 351, "disagree": 10, "too_close_to_tell": 74}}, "r²SCAN+rVV10 against rev-vdW-DF2": {"on_each_member's_sign": {"agree": 28, "disagree": 0, "too_close_to_tell": 2}, "on_each_pair's_order": {"agree": 372, "disagree": 3, "too_close_to_tell": 60}, "mean_difference": -0.021, "mean_absolute_difference_as_percent_of_the_mean_size": 20.3, "mean_absolute_difference_in_changes_between_members_as_percent_of_their_mean_size": 21.3}, "optB88-vdW against rev-vdW-DF2": {"on_each_member's_sign": {"agree": 26, "disagree": 0, "too_close_to_tell": 4}, "on_each_pair's_order": {"agree": 377, "disagree": 0, "too_close_to_tell": 58}, "mean_difference": 0.0767, "mean_absolute_difference_as_percent_of_the_mean_size": 26.3, "mean_absolute_difference_in_changes_between_members_as_percent_of_their_mean_size": 12.3}, "RPBE against rev-vdW-DF2": {"on_each_member's_sign": {"agree": 23, "disagree": 1, "too_close_to_tell": 6}, "on_each_pair's_order": {"agree": 369, "disagree": 4, "too_close_to_tell": 62}, "mean_difference": 0.127, "mean_absolute_difference_as_percent_of_the_mean_size": 46.6, "mean_absolute_difference_in_changes_between_members_as_percent_of_their_mean_size": 27.1}}}, {"quantity": "the barrier, as the rise from the reactants to the highest of them, the top and the products, in eV", "methods_and_checks": ["Plane-wave PAW DFT. rev-vdW-DF2 made the structures and vibrations, from starts that learned potentials proposed, and r²SCAN+rVV10, optB88-vdW and RPBE are single points on those structures. optB88-vdW is close kin to rev-vdW-DF2, so their agreement shows little, and RPBE has no dispersion, so it binds large fragments too weakly. A star marks what is adsorbed. Each fragment is alone in its cell on a clean face, where a film that grows is crowded and rough. Energies are electronic, with no zero-point energy unless they say so. Against 15 barriers of small molecules on Ru, Rh, Ir and NiAl, derived from measurements (three are those of functionals that match molecular beams, one of them RPBE), the mean absolute error was 0.41 eV (46% of the mean size) in rev-vdW-DF2, 0.50 (55%) in r²SCAN+rVV10, 0.35 (39%) in optB88-vdW and 0.16 (18%) in RPBE. On average rev-vdW-DF2 put the 7 from the gas 0.56 eV (77%) too low, the 5 splittings on the surface 0.29 eV (31%) too low and the 3 recombinations 0.28 eV (22%) too high. In rev-vdW-DF2, 29 differences between them of over 0.2 eV (0.87 on average) were 58% off, and 86% had the right sign. So rev-vdW-DF2 missed our pass mark (0.2 eV and 25%, with differences under 50% off and 85% right in sign). RPBE met it. Trends between faces are barely tested. No measured case had a halogen, a precursor or a large ligand, or was on Mo or a silicide."], "members": [{"member": "C49-TiSi₂(021)", "rev-vdW-DF2": 1.19, "r²SCAN+rVV10": 1.29, "optB88-vdW": 1.29, "RPBE": 1.26}, {"member": "C54-TiSi₂(111)", "rev-vdW-DF2": 0.74, "r²SCAN+rVV10": 0.75, "optB88-vdW": 0.81, "RPBE": 0.72}, {"member": "C54-TiSi₂(131)", "rev-vdW-DF2": 0.74, "r²SCAN+rVV10": 0.76, "optB88-vdW": 0.72, "RPBE": 0.76}, {"member": "CoSi(100)", "rev-vdW-DF2": 0.75, "r²SCAN+rVV10": 0.7, "optB88-vdW": 0.84, "RPBE": 0.88}, {"member": "CoSi₂(110)", "rev-vdW-DF2": 0.8, "r²SCAN+rVV10": 0.72, "optB88-vdW": 0.89, "RPBE": 0.97}, {"member": "CoSi₂(111)", "rev-vdW-DF2": 0.75, "r²SCAN+rVV10": 0.65, "optB88-vdW": 0.83, "RPBE": 0.82}, {"member": "CsCl-type RuSi(110)", "note": "The C–Si distance is already 2.53 Å in the minimum before this saddle, which is past what counts as a bond.", "rev-vdW-DF2": 0.98, "r²SCAN+rVV10": 1.08, "optB88-vdW": 1.06, "RPBE": 1.18}, {"member": "HfSi(210)", "rev-vdW-DF2": 0.99, "r²SCAN+rVV10": 1.1, "optB88-vdW": 1.0, "RPBE": 1.05}, {"member": "Ir(111)", "rev-vdW-DF2": 0.4, "r²SCAN+rVV10": 0.32, "optB88-vdW": 0.52, "RPBE": 0.62}, {"member": "IrSi(011)", "rev-vdW-DF2": 0.66, "r²SCAN+rVV10": 0.62, "optB88-vdW": 0.71, "RPBE": 0.67}, {"member": "MnP-type RhSi(011)", "rev-vdW-DF2": 0.6, "r²SCAN+rVV10": 0.56, "optB88-vdW": 0.64, "RPBE": 0.59}, {"member": "Mo(110)", "rev-vdW-DF2": 0.55, "r²SCAN+rVV10": 0.57, "optB88-vdW": 0.66, "RPBE": 0.76}, {"member": "Mo₃Si(110)", "rev-vdW-DF2": 0.7, "r²SCAN+rVV10": 0.71, "optB88-vdW": 0.79, "RPBE": 0.79}, {"member": "Mo₅Si₃(110)", "rev-vdW-DF2": 1.1, "r²SCAN+rVV10": 1.12, "optB88-vdW": 1.19, "RPBE": 1.0}, {"member": "NbSi₂(10-12)", "rev-vdW-DF2": 0.85, "r²SCAN+rVV10": 0.94, "optB88-vdW": 0.96, "RPBE": 1.02}, {"member": "NiSi(010)", "rev-vdW-DF2": 0.87, "r²SCAN+rVV10": 0.87, "optB88-vdW": 0.97, "RPBE": 1.08}, {"member": "NiSi(111)", "note": "The top has a second imaginary mode, of 124i cm⁻¹, so a lower structure may lie near.", "rev-vdW-DF2": 0.89, "r²SCAN+rVV10": 0.83, "optB88-vdW": 1.01, "RPBE": 1.07}, {"member": "NiSi₂(111)", "rev-vdW-DF2": 1.53, "r²SCAN+rVV10": 1.59, "optB88-vdW": 1.64, "RPBE": 1.75}, {"member": "Pt(111)", "rev-vdW-DF2": 0.51, "r²SCAN+rVV10": 0.44, "optB88-vdW": 0.62, "RPBE": 0.71}, {"member": "PtSi(011)", "rev-vdW-DF2": 1.25, "r²SCAN+rVV10": 1.28, "optB88-vdW": 1.36, "RPBE": 1.49}, {"member": "Ru(0001)", "rev-vdW-DF2": 0.27, "r²SCAN+rVV10": 0.27, "optB88-vdW": 0.36, "RPBE": 0.41}, {"member": "TaSi₂(10-12)", "rev-vdW-DF2": 0.66, "r²SCAN+rVV10": 0.67, "optB88-vdW": 0.78, "RPBE": 0.78}, {"member": "Ti₅Si₃(0001)", "note": "SiF2CH3* has no spin in r²SCAN+rVV10, which would make the slab a stronger magnet. Its energy includes rev-vdW-DF2's change with spin less the clean slab's, of -0.01 eV. SiF2CH3* had the program's warning on its electronic state: unconfirmed state. CH3* has no spin in r²SCAN+rVV10, which would make the slab a stronger magnet. Its energy includes rev-vdW-DF2's change with spin less the clean slab's, of -0.03 eV. CH3* had the program's warning on its electronic state: unconfirmed state. SiF2* has no spin in r²SCAN+rVV10, which would make the slab a stronger magnet. Its energy includes rev-vdW-DF2's change with spin less the clean slab's, of -0.01 eV. SiF2* had the program's warning on its electronic state: unconfirmed state. The top has no spin in r²SCAN+rVV10, which would make the slab a stronger magnet. Its energy includes rev-vdW-DF2's change with spin less the clean slab's, of -0.01 eV. The top had the program's warning on its electronic state: unconfirmed state.", "rev-vdW-DF2": 1.57, "r²SCAN+rVV10": 1.73, "optB88-vdW": 1.57, "RPBE": 1.61}, {"member": "W(110)", "rev-vdW-DF2": 0.61, "r²SCAN+rVV10": 0.58, "optB88-vdW": 0.73, "RPBE": 0.8}, {"member": "ZrSi₂(021)", "rev-vdW-DF2": 1.59, "r²SCAN+rVV10": 1.74, "optB88-vdW": 1.68, "RPBE": 1.68}, {"member": "hexagonal MoSi₂(10-11)", "rev-vdW-DF2": 0.47, "r²SCAN+rVV10": 0.46, "optB88-vdW": 0.58, "RPBE": 0.79}, {"member": "tetragonal MoSi₂(110)", "rev-vdW-DF2": 0.93, "r²SCAN+rVV10": 0.97, "optB88-vdW": 0.99, "RPBE": 1.05}, {"member": "tetragonal MoSi₂(112)", "note": "On the lowest proposed path DFT couldn't converge this step's saddle, so the barrier is only an estimate, which may be too high or too low.", "rev-vdW-DF2": 0.84, "r²SCAN+rVV10": 0.78, "optB88-vdW": 0.96, "RPBE": 1.19}, {"member": "tetragonal WSi₂(112)", "note": "On the lowest proposed path DFT couldn't converge this step's saddle, so the barrier is only an estimate, which may be too high or too low.", "rev-vdW-DF2": 0.9, "r²SCAN+rVV10": 0.88, "optB88-vdW": 1.03, "RPBE": 1.21}, {"member": "δ-Ni₂Si(100)", "note": "In DFT a rough band between a minimum of the reactants and one of the products showed no saddle above both, so the top is the highest minimum on it.", "rev-vdW-DF2": 0.51, "r²SCAN+rVV10": 0.61, "optB88-vdW": 0.55, "RPBE": 0.56}], "agreement": {"margin": 0.05, "all methods but RPBE": {"on_each_member's_sign": {"agree": 30, "disagree": 0}, "on_each_pair's_order": {"agree": 357, "disagree": 6, "too_close_to_tell": 72}}, "all methods": {"on_each_member's_sign": {"agree": 30, "disagree": 0}, "on_each_pair's_order": {"agree": 325, "disagree": 29, "too_close_to_tell": 81}}, "r²SCAN+rVV10 against rev-vdW-DF2": {"on_each_member's_sign": {"agree": 30, "disagree": 0}, "on_each_pair's_order": {"agree": 374, "disagree": 0, "too_close_to_tell": 61}, "mean_difference": 0.013, "mean_absolute_difference_as_percent_of_the_mean_size": 6.6, "mean_absolute_difference_in_changes_between_members_as_percent_of_their_mean_size": 21.9}, "optB88-vdW against rev-vdW-DF2": {"on_each_member's_sign": {"agree": 30, "disagree": 0}, "on_each_pair's_order": {"agree": 374, "disagree": 1, "too_close_to_tell": 60}, "mean_difference": 0.0847, "mean_absolute_difference_as_percent_of_the_mean_size": 10.2, "mean_absolute_difference_in_changes_between_members_as_percent_of_their_mean_size": 11.1}, "RPBE against rev-vdW-DF2": {"on_each_member's_sign": {"agree": 30, "disagree": 0}, "on_each_pair's_order": {"agree": 340, "disagree": 17, "too_close_to_tell": 78}, "mean_difference": 0.136, "mean_absolute_difference_as_percent_of_the_mean_size": 17.2, "mean_absolute_difference_in_changes_between_members_as_percent_of_their_mean_size": 33.2}}}]}